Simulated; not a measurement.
{"formula": "Rh2PdZn3", "space_group": "Cmmm", "property": "plasma frequency and Fermi velocity", "method": {"name": "r²SCAN", "program": "The DFT code and BoltzTraP2 26.3.1", "known_error": "In our tests on 28 metals, its plasma frequencies missed the measured ones by 13% in the median and were mostly too high, most of all in the magnets Fe and FeSn, at 1.7 and 2.6 times the measured."}, "notes": ["BoltzTraP2 interpolated the bands from 399 irreducible k-points. The sums over the Fermi surface are at 300 K, without spin–orbit coupling. The plasma frequency is Drude's, unscreened. All electrons are taken to have one mean free path λ, which isn't calculated. Correlations that make electrons heavier are left out."], "structure": {"cell": {"a": 4.22, "b": 12.66, "c": 3.024}, "sites": [["Rh", "4i", 0, 0.3349, 0], ["Pd", "2a", 0, 0, 0], ["Zn", "2c", 0.5, 0, 0.5], ["Zn", "4j", 0, 0.1694, 0.5]], "relaxed_in": "r²SCAN", "starting_structure": "a calculated one from the Alexandria database"}, "values": {"plasma_frequency_eV": 5.69, "rms_fermi_velocity_1e5_m_per_s": 6.56, "resistivity_times_mean_free_path_1e-16_ohm_m2": 11.0, "lowest_plasma_frequency_eV": 5.46, "highest_plasma_frequency_eV": 5.81, "resistivity_times_mean_free_path_along_best_axis_1e-16_ohm_m2": 10.4, "resistivity_times_mean_free_path_along_worst_axis_1e-16_ohm_m2": 11.9}, "ground_state": {"method": "r²SCAN", "program": "dft", "energy_above_hull_meV_per_atom": 1, "magnetic_order": "none"}, "notes_on_the_results": {"notes": ["The plasma frequency is 5.81 eV along c, 5.79 along a and 5.46 along b, with a root mean square of 5.69. On their own k-mesh, these sums have 0.39 states per eV and atom at the Fermi level.", "The resistivity times λ is 10.4 × 10⁻¹⁶ Ω m² along c, 11.0 along a and 11.9 along b, with a harmonic mean of 11.0."]}, "run_times": {"this_property": ["r²SCAN single point with band energies, 2 runs (6 atoms, 560 k-points): 16 s (bands at 156 k-points) and 27 s (bands at 320 k-points) on 4 vCPUs (AMD EPYC).", "r²SCAN single point with band energies (6 atoms, 560 k-points, bands at 399 k-points): 8 s on 16 vCPUs (Intel Xeon).", "BoltzTraP2, band interpolation and Boltzmann transport, 2 runs (6 atoms, 6 bands): 14 s (399 irreducible k-points) and 15 s (156 irreducible k-points) on 4 vCPUs (AMD EPYC).", "Together these used 6.9 vCPU-minutes."]}}